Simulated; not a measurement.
{"formula": "Na2In2GeSe6", "space_group": "Cc", "property": "relaxed structure and ground state", "method": {"name": "HSEsol", "program": "dft", "in_general": "The crystal is relaxed with density functional theory in a plane-wave PAW code, using HSEsol, a hybrid of PBEsol with a quarter of exact exchange at short range, with spin. DFT starts from a learned potential's guess (PET-MAD or PET-OMat) where that lies near the starting structure, and from the starting structure too where the guess goes far. A few collinear magnetic orders are tried wherever a moment survives, and the relaxation keeps the starting symmetry unless such an order lowers it. All this is at 0 K, for perfectly ordered crystals, without zero-point energy, spin–orbit coupling, a Hubbard U or long-range dispersion forces. Here r²SCAN relaxes each crystal first and searches its magnetic orders. HSEsol then relaxes it again on a coarser k-mesh, and its energy is corrected to the usual mesh by the change that r²SCAN shows between the two. In HSE06, where we tested it, that leaves an error of about 2 meV per atom in an insulator, and up to 20 in a metal. Where both functionals give a crystal no moments and a gap of over 0.15 eV, and r²SCAN shows that the coarser mesh displaces its structure, that is corrected in the same way.", "caveats": ["HSEsol keeps HSE06's screening length, which HSE06's authors chose partly by its agreement with 13 solids' measured band gaps, and this crystal may have been among them."]}, "structure": {"cell": {"a": 12.582, "b": 8.226, "c": 12.79, "beta": 108.48}, "sites": [["Na", "4a", 0, 0.0729, 0], ["Na", "4a", 0.2192, 0.2929, 0.675], ["In", "4a", 0.04, 0.4214, 0.3145], ["In", "4a", 0.3568, 0.0592, 0.0109], ["Ge", "4a", 0.2941, 0.2231, 0.2557], ["Se", "4a", 0.0205, 0.2781, 0.4846], ["Se", "4a", 0.2141, -0.0019, 0.8167], ["Se", "4a", 0.2174, 0.2468, 0.065], ["Se", "4a", 0.2529, 0.4576, 0.3414], ["Se", "4a", 0.4189, 0.1973, 0.6294], ["Se", "4a", 0.4899, 0.2287, 0.3041]], "relaxed_in": "HSEsol", "starting_structure": "a measured one from the Crystallography Open Database", "before_relaxation": {"space_group": "Cc", "cell": {"a": 12.707, "b": 8.116, "c": 12.76, "beta": 108.7}, "sites": [["Na", "4a", 0, 0.0736, 0], ["Na", "4a", 0.2173, 0.317, 0.6601], ["In", "4a", 0.0325, 0.4233, 0.3082], ["In", "4a", 0.3487, 0.0663, 0.0032], ["Ge", "4a", 0.2877, 0.2244, 0.2525], ["Se", "4a", 0.0147, 0.2762, 0.4789], ["Se", "4a", 0.208, 0.006, 0.8069], ["Se", "4a", 0.2128, 0.2582, 0.0606], ["Se", "4a", 0.2452, 0.4588, 0.341], ["Se", "4a", 0.4122, 0.1953, 0.6214], ["Se", "4a", 0.4817, 0.2344, 0.2987]]}}, "values": {"volume_Å3_per_atom": 28.53, "density_g_per_cm3": 4.35, "formation_energy_eV_per_atom": -0.797, "band_gap_eV": 2.41, "least_direct_gap_eV": 2.41, "magnetic_order": "none"}, "measured": ["Measured at an unlisted temperature: a = 12.707 Å, b = 8.116 Å, c = 12.760 Å and β = 108.70° (Zhou et al., Dalton Transactions, 2016; COD 7038848). The relaxed volume is 0.7% larger. In the measured cell, the relaxed fractional coordinates put every atom within 0.24 Å of its measured place."], "notes_on_the_results": {"notes": ["Relaxed Na₂In₂GeSe₆: space group Cc, 22 atoms in the primitive cell, 28.53 Å³ per atom, 4.35 g/cm³", "Neighbours: Na1 has 5 Se at 2.90 to 3.14 Å [distorted NaSe₅ trigonal bipyramid]. Na2 has 5 Se (4 at 2.86 to 3.04 and 1 at 3.75 Å) [1 more Se at 4.04 Å]. In1 and In2 have 4 Se at 2.55 to 2.61 Å [InSe₄ tetrahedron, angles 93 to 117°]. Ge has 4 Se (2 at 2.33, 1 at 2.34 and 1 at 2.36 Å) [GeSe₄ tetrahedron, angles 103 to 117°]. Se1 and Se5 have 2 In at 2.55 to 2.57 Å (100 to 102° apart) and 2 Na at 2.86 to 2.91 Å. Se2 and Se3 have 1 Ge at 2.33 Å, 1 In at 2.59 to 2.61 Å (Ge–Se–In 98 to 103°) and 1 Na at 2.96 to 3.04 Å. Se4 has 1 Ge at 2.36 Å, 1 In at 2.61 Å and 2 Na at 2.89 and 3.14 Å. Se6 has 1 Ge at 2.34 Å, 1 In at 2.60 Å (Ge–Se–In 102°) and 2 Na at 2.96 and 3.75 Å. The shortest In–Ge distance is 3.72 Å, Na–Ge 3.76 Å and In–In 3.91 Å.", "DFT ends in this structure both from the starting structure and from a learned potential's guess. Those two relaxations were in r²SCAN, from whose result HSEsol went on.", "Formation energy: −0.797 eV per atom, from bcc Na (space group Im-3m), tetragonal In (space group I4/mmm), Ge (space group Fd-3m) and trigonal Se (space group P3_121).", "Magnetism: no moments.", "r²SCAN had relaxed the crystal to 29.36 Å³ per atom.", "Band gap (HSEsol): 2.41 eV, direct, at Γ. On this structure r²SCAN's gap is 1.94 eV, and direct."]}, "run_times": {"this_calculation": ["The learned potential PET-MAD, first guess at the structure, which DFT may not use (22 atoms): 12 s on 4 vCPUs (AMD EPYC).", "r²SCAN single point, 4 runs (22 atoms): from 17 s (75 k-points) to 41 s (64 k-points) on 16 vCPUs, summing to 2.0 min.", "r²SCAN single point (22 atoms, 15 k-points): 16 s on 4 vCPUs (AMD EPYC).", "r²SCAN relaxation, 2 runs (22 atoms): 28 s (15 k-points, 6 steps) and 29 s (18 k-points, 5 steps) on 16 vCPUs (Intel Xeon).", "HSEsol relaxation (22 atoms, 15 k-points, 5 steps): 12 min on 32 vCPUs (AMD EPYC).", "r²SCAN single point with band energies, 2 runs (22 atoms, 18 k-points): 11 s (bands at 14 k-points) and 24 s (bands at 50 k-points) on 16 vCPUs (AMD EPYC).", "HSEsol single point with band energies (22 atoms, 18 k-points, bands at 2 k-points): 3.3 min on 32 vCPUs (AMD EPYC).", "Together these used 9.1 vCPU-hours."]}}